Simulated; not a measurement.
{"formula": "K2B12F12·2H2O", "space_group": "P2_1/c", "property": "electric field gradients and quadrupole couplings", "method": {"name": "r²SCAN", "program": "dft", "known_error": "In our tests on 74 crystals, 83 quadrupole couplings of various elements lay typically 10% from the measured ones, and within 25% four times in five, though small ones can be far off."}, "notes": ["The gradients are for atoms at rest. Vzz is the tensor's principal value of largest size. A coupling is the size of eQVzz/h, for the isotope's tabulated quadrupole moment Q (Stone, IAEA, INDC(NDS)-0833, 2021). A site's number counts its element's sites in the structure's order.", "Our tests had no ²H. Where water or a CH₃, NH₃ or NH₄ group turns, a measured coupling is an average, and can be far smaller.", "The remaining notes are on the crystal's structure and ground state.", "The gap in r²SCAN is typically 20 to 30% too narrow, by our tests."], "structure": {"cell": {"a": 7.309, "b": 11.26, "c": 9.195, "beta": 103.33}, "sites": [["K", "4e", 0.1254, 0.157, 0.438], ["H", "4e", 0.1939, 0.6188, 0.8494], ["H", "4e", 0.295, 0.6051, 1.0123], ["B", "4e", 0.2932, 0.0564, 0.0214], ["B", "4e", 0.3009, 0.5599, 0.3902], ["B", "4e", 0.3667, 0.5889, 0.5882], ["B", "4e", 0.3799, 0.0861, 0.8586], ["B", "4e", 0.489, 0.0398, 0.1768], ["B", "4e", 0.4976, 0.1474, 0.0342], ["O", "4e", 0.1762, 0.5884, 0.9436], ["F", "4e", 0.1288, 0.1101, 0.0364], ["F", "4e", 0.1428, 0.6072, 0.2966], ["F", "4e", 0.2591, 0.6605, 0.6578], ["F", "4e", 0.2703, 0.1581, 0.7499], ["F", "4e", 0.4789, 0.0748, 0.3192], ["F", "4e", 0.4875, 0.232, 0.5587]], "relaxed_in": "r²SCAN", "starting_structure": "a measured one from the Crystallography Open Database"}, "values": {"sites": {"K": {"Vzz_1e21_V_per_m2": -1.11, "asymmetry": 0.64, "isotope": "39K", "quadrupole_coupling_size_MHz": 1.62, "highest_NQR_line_MHz": 0.864}, "H1": {"Vzz_1e21_V_per_m2": 4.11, "asymmetry": 0.11, "isotope": "2H", "quadrupole_coupling_size_MHz": 0.284, "highest_NQR_line_MHz": 0.221}, "H2": {"Vzz_1e21_V_per_m2": 4.12, "asymmetry": 0.12, "isotope": "2H", "quadrupole_coupling_size_MHz": 0.284, "highest_NQR_line_MHz": 0.222}, "B1": {"Vzz_1e21_V_per_m2": 0.95, "asymmetry": 0.03, "Vzz_axis": "towards a neighbouring F", "isotope": "11B", "quadrupole_coupling_size_MHz": 0.933, "highest_NQR_line_MHz": 0.467}, "B2": {"Vzz_1e21_V_per_m2": 0.96, "asymmetry": 0.21, "Vzz_axis": "towards a neighbouring F", "isotope": "11B", "quadrupole_coupling_size_MHz": 0.945, "highest_NQR_line_MHz": 0.476}, "B3": {"Vzz_1e21_V_per_m2": 0.93, "asymmetry": 0.15, "Vzz_axis": "towards a neighbouring F", "isotope": "11B", "quadrupole_coupling_size_MHz": 0.91, "highest_NQR_line_MHz": 0.457}, "B4": {"Vzz_1e21_V_per_m2": 1.07, "asymmetry": 0.11, "Vzz_axis": "towards a neighbouring F", "isotope": "11B", "quadrupole_coupling_size_MHz": 1.05, "highest_NQR_line_MHz": 0.527}, "B5": {"Vzz_1e21_V_per_m2": 1.02, "asymmetry": 0.14, "Vzz_axis": "towards a neighbouring F", "isotope": "11B", "quadrupole_coupling_size_MHz": 0.996, "highest_NQR_line_MHz": 0.5}, "B6": {"Vzz_1e21_V_per_m2": 1.01, "asymmetry": 0.12, "Vzz_axis": "towards a neighbouring F", "isotope": "11B", "quadrupole_coupling_size_MHz": 0.987, "highest_NQR_line_MHz": 0.495}, "O": {"Vzz_1e21_V_per_m2": -15.1, "asymmetry": 0.8, "isotope": "17O", "quadrupole_coupling_size_MHz": 9.35, "highest_NQR_line_MHz": 2.56}, "F1": {"Vzz_1e21_V_per_m2": 16.9, "asymmetry": 0.04}, "F2": {"Vzz_1e21_V_per_m2": 17.5, "asymmetry": 0.05}, "F3": {"Vzz_1e21_V_per_m2": 17.4, "asymmetry": 0.11}, "F4": {"Vzz_1e21_V_per_m2": 17.2, "asymmetry": 0.09}, "F5": {"Vzz_1e21_V_per_m2": 16.9, "asymmetry": 0.09}, "F6": {"Vzz_1e21_V_per_m2": 17.2, "asymmetry": 0.07}}}, "ground_state": {"method": "r²SCAN", "program": "dft", "energy_above_hull_meV_per_atom": 214, "magnetic_order": "none"}, "notes_on_the_results": {"notes": ["By Löwdin's projections, B4's p orbital along the axis of Vzz holds 0.58 electrons, and the two across it 0.78 each on average; B5's p orbital along the axis of Vzz holds 0.57 electrons, and the two across it 0.78 each on average; B6's p orbital along the axis of Vzz holds 0.58 electrons, and the two across it 0.78 each on average. These counts move charge from anions to cations, so they compare only between sites with like neighbours, and to about 0.03 electron. In our tests such counts followed large changes of a gradient, but not always those of about 10%."]}, "run_times": {"this_property": ["r²SCAN single point with electric field gradients (64 atoms, 60 k-points): 34 s on 16 vCPUs (Intel Xeon).", "r²SCAN single point (64 atoms, 60 k-points): 64 s on 16 vCPUs (Intel Xeon).", "Together these used 26 vCPU-minutes."]}}